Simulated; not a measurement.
{"formula": "Sc2GeO5", "space_group": "C2/c", "property": "Seebeck coefficient against doping and temperature", "of": {"carriers": "electrons"}, "method": {"name": "Boltzmann equation at a constant relaxation time, on r²SCAN's bands with spin–orbit coupling", "program": "The DFT code and BoltzTraP2 26.3.1", "known_error": "In our only tests with gaps over 1 eV in r²SCAN, on three oxides and TiCoSb, whose gaps reach 2.2 eV, it fell short of all 14 measured coefficients, typically by a third. Our checks add no k-points between the lines that a note describes, so a value can occasionally be off by several times what they show, above all where many bands cross near an edge, as in a supercell."}, "notes": ["Each mass is that of one parabolic band with as many electrons and the same conductivity or Seebeck coefficient.", "The values without an axis are for grains of all orientations side by side. In so low a symmetry the axes are the conductivity's principal ones, which are found anew at each doping and temperature.", "While one sign of carrier conducts, the coefficient depends on how the relaxation time changes with energy, and not on its length. The second set of values has scattering in proportion to the density of states, which in doped crystals missed measurements by more, nearly always falling short, and sometimes had the wrong sign.", "The highest power factor is sought among the dopings of 10¹⁷ to 10²¹ per cm³ that give the coefficient the carriers' own sign, and leave the Fermi level within 0.5 eV of the gap.", "Doping only moves the Fermi level in the static crystal's bands, which is crude at 10²¹ per cm³. Phonon drag and polarons are left out, and whether the crystal can be so doped or so heated isn't calculated.", "The remaining notes are on the crystal's structure and ground state.", "The gap in r²SCAN is typically 20 to 30% too narrow, by our tests."], "caution": "The crystal's structure or ground state is in some doubt; see the notes after the results.", "values": {"net_doping_per_cm3": [1e+18, 1e+19, 1e+20, 1e+21], "seebeck_coefficient_microvolt_per_K": {"300 K": [-519, -324, -156, -54], "600 K": [-642, -445, -255, -95], "900 K": [-708, -510, -314, -134]}, "seebeck_coefficient_with_scattering_by_density_of_states_microvolt_per_K": {"300 K": [-447, -252, -77, 4], "600 K": [-553, -355, -164, -13], "900 K": [-623, -425, -229, -52]}, "seebeck_coefficient_by_axis_microvolt_per_K": {"best conducting": {"300 K": [-523, -328, -159, null], "600 K": [-641, -444, -253, -90], "900 K": [-705, -507, -311, -130]}, "second": {"300 K": [-495, -299, -181, -74], "600 K": [-673, -476, -285, -111], "900 K": [-729, -531, -334, -146]}, "third": {"300 K": [-536, -342, -120, -8], "600 K": [-596, -398, -207, -60], "900 K": [-672, -474, -279, -115]}}, "conductivity_over_relaxation_time_1e18_per_ohm_m_s": {"300 K": [0.022, 0.21, 1.9, 11], "600 K": [0.014, 0.13, 1.3, 8.0], "900 K": [0.0085, 0.084, 0.81, 5.9]}, "conductivity_over_relaxation_time_by_axis_1e18_per_ohm_m_s": {"best conducting": {"300 K": [0.034, 0.34, 3.0, null], "600 K": [0.022, 0.21, 2.0, 13], "900 K": [0.013, 0.13, 1.3, 9.2]}, "second": {"300 K": [0.016, 0.16, 1.4, 12], "600 K": [0.012, 0.12, 1.1, 8.9], "900 K": [0.0083, 0.083, 0.81, 6.5]}, "third": {"300 K": [0.015, 0.15, 1.2, 3.0], "600 K": [0.0074, 0.073, 0.63, 2.6], "900 K": [0.0038, 0.037, 0.35, 2.0]}}, "fermi_level_above_the_conduction_band_bottom_eV": {"300 K": [-0.09, -0.03, 0.05, 0.17], "600 K": [-0.26, -0.14, -0.02, 0.14], "900 K": [-0.47, -0.29, -0.11, 0.09]}, "conductivity_mass_in_electron_masses": {"300 K": [1.3, 1.3, 1.5, 2.6], "600 K": [2.1, 2.1, 2.2, 3.5], "900 K": [3.3, 3.3, 3.5, 4.8]}, "seebeck_mass_in_electron_masses": {"300 K": [1.2, 1.2, 1.4, 1.8], "600 K": [1.6, 1.6, 1.6, 1.7], "900 K": [1.8, 1.8, 1.8, 1.7]}, "highest_power_factor_over_relaxation_time_1e10_W_per_m_K2_s": {"300 K": 5.1, "600 K": 10, "900 K": 12}, "doping_at_that_power_factor_per_cm3": {"300 K": 3e+20, "600 K": 3e+20, "900 K": 5e+20}, "seebeck_coefficient_at_that_power_factor_microvolt_per_K": {"300 K": -100, "600 K": -168, "900 K": -185}, "gap_of_these_bands_eV": 4.94}, "structure": {"cell": {"a": 10.918, "b": 10.491, "c": 10.655, "beta": 93.48}, "sites": [["Sc", "8f", 0.0113, 0.1405, 0.4299], ["Sc", "8f", 0.1548, 0.3512, 0.9382], ["Sc", "8f", 0.1767, 0.3152, 0.2454], ["Ge", "4e", 0, 0.8564, 0.25], ["Ge", "8f", 0.1674, 0.3938, 0.544], ["O", "4e", 0, 0.237, 0.25], ["O", "8f", 0.0128, 0.0482, 0.6149], ["O", "8f", 0.0319, 0.3065, 0.5466], ["O", "8f", 0.1366, 0.2305, 0.7805], ["O", "8f", 0.1537, 0.4557, 0.1135], ["O", "8f", 0.1663, 0.2026, 0.075], ["O", "8f", 0.1761, 0.4536, 0.3881], ["O", "8f", 0.1971, 0.1775, 0.3962]], "relaxed_in": "r²SCAN", "starting_structure": "a calculated one from the Materials Project"}, "ground_state": {"method": "r²SCAN", "program": "dft", "energy_above_hull_meV_per_atom": 0, "magnetic_order": "none"}, "notes_on_the_results": {"notes": ["The bands have a gap of 4.94 eV, against a gap of 4.94 eV without spin–orbit coupling.", "Within 0.3 eV of their bottom, the conduction bands have minima at Γ (one valley), at the zone-boundary point k = (0, 0, 0.5) (one valley, 0.26 eV higher) and at a point near k = (0, 0.5, 0) (one valley, 0.29 eV higher). Here k is in the reciprocal axes of the conventional cell. Valleys with a barrier of under 15 meV between them count as one. Where two bands cross, the interpolation can make the crossing look like a valley.", "The sums count the calculated bands' states within 1.2 eV of the band edges, with BoltzTraP2's limit on the Fermi function's argument (fd._FD_XMAX) set to 60. For the second set, our script finds the mean squared velocity at each energy in bins of 0.005 meV, on up to eight randomly shifted k-meshes.", "BoltzTraP2 interpolated the bands from 320 k-points that symmetry leaves distinct, and misses further points near the edges by about 1 meV. The crystal's lattice planes lie up to 10.6 Å apart, so each k-point near a band edge was put on a line of 12 across the zone, at right angles to those planes. As a check, the sums were repeated with lines of half as many, and with a Fourier series that is smoother from one line to the next, each time with other random shifts. That changes the given tables of Seebeck coefficients and conductivities by 5% or less, with a coefficient's size taken as at least 86 μV/K and at most 500. Any that it changes by over 5%, or doesn't give, is null, as is an axis's coefficient wherever its conductivity is. So is any mass or power factor that rests on one, or itself changes by over 10%, or whose best doping isn't settled.", "The remaining notes are on the crystal's structure and ground state.", "Learned potentials relaxed some other structures of this formula and put them higher, and DFT didn't calculate them, so one may still be lower."]}, "run_times": {"this_property": ["r²SCAN+SOC single point with band energies, 3 runs (48 atoms, 18 k-points): from 66 s (bands at 23 k-points) to 2.0 min (bands at 50 k-points) on 16 vCPUs (AMD EPYC), summing to 5.0 min.", "r²SCAN+SOC single point with band energies, 3 runs (48 atoms, 18 k-points): from 3.2 min to 6.8 min (both of those: bands at 77 k-points) on 16 vCPUs (Intel Xeon), summing to 15 min.", "BoltzTraP2, band interpolation and Boltzmann transport, 3 runs (48 atoms, 51 bands): from 36 s (164 irreducible k-points) to 41 s (320 irreducible k-points) on 4 vCPUs (AMD EPYC), summing to 1.9 min.", "BoltzTraP2, band interpolation and search for valleys (48 atoms, 51 bands, 96 irreducible k-points): 2 s on 4 vCPUs (AMD EPYC).", "Together these used 5.6 vCPU-hours."]}}